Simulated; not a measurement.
{"formula": "NaSr3NbO6", "space_group": "R-3c", "property": "electronic permittivity and Born charges", "method": {"name": "HSE06 perturbation theory, with the ions held, on the structure from r²SCAN", "program": "dft", "known_error": "In our tests of HSE06 on 19 crystals without moments, the electronic permittivity was typically 2% from the measured one, and at worst 35% too low."}, "notes": ["The indices and the reflectance, at normal incidence, hold well below the gap and above the vibrations, and the polarisability is by Clausius and Mossotti's relation. A single permittivity is a mean over directions, and the single index and the reflectance follow from the mean electronic permittivity. The principal indices are listed lowest first, and the birefringence is their spread.", "Tensors have x along a and y in the plane of a and b, and a Born tensor is that of the atom at its site's listed position, with a row for each direction of the field.", "The structure's stability wasn't tested in HSE06.", "The remaining notes are on the crystal's structure and ground state.", "In a wide-gap oxide of Ti, V, Nb, Ta, Mo or W, the gap in r²SCAN is typically 0 to 15% below the measured edge of absorption, by our tests."], "structure": {"cell": {"a": 9.781, "c": 11.579}, "sites": [["Na", "6a", 0, 0, 0.25], ["Sr", "18e", 0.3522, 0, 0.25], ["Nb", "6b", 0, 0, 0], ["O", "36f", 0.0256, 0.1792, 0.4004]], "relaxed_in": "r²SCAN", "starting_structure": "a calculated one from the Materials Project"}, "values": {"electronic_permittivity": 3.58, "refractive_index": 1.89, "principal_refractive_indices": [1.863, 1.908, 1.908], "birefringence": 0.045, "reflectance_below_the_gap": 0.095, "electronic_polarisability_Å3_per_formula_unit": 17.7, "electronic_permittivity_tensor": [[3.64, 0, 0], [0, 3.64, 0], [0, 0, 3.47]], "born_charges_e": [{"site": "Na", "mean": 0.98, "tensor": [[0.8, 0, 0], [0, 0.8, 0], [0, 0, 1.35]]}, {"site": "Sr", "mean": 2.52, "tensor": [[2.47, 0, 0], [0, 2.74, 0.42], [0, 0.39, 2.35]]}, {"site": "Nb", "mean": 6.17, "tensor": [[6.36, 0.08, 0], [-0.08, 6.36, 0], [0, 0, 5.8]]}, {"site": "O", "mean": -2.45, "tensor": [[-2.08, 0.52, -0.42], [0.42, -2.91, 0.93], [-0.4, 0.94, -2.36]]}]}, "ground_state": {"method": "r²SCAN", "program": "dft", "energy_above_hull_meV_per_atom": 0, "magnetic_order": "none"}, "run_times": {"this_property": ["HSE06 single point (22 atoms, 3×3×3 k-mesh): 19 s on 16 vCPUs (AMD EPYC).", "HSE06 DFPT permittivity and Born charges with their ground state (22 atoms, 3×3×3 k-mesh, further k-points of its own for the field's response): 51 s on 32 vCPUs (AMD EPYC).", "Together these used 32 vCPU-minutes."]}}